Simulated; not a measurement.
{"formula": "CrSbS2", "space_group": "P2_1/m", "property": "lattice thermal conductivity", "of": {"temperature_K": 300}, "method": {"name": "harmonic phonons by finite displacements in r²SCAN", "program": "Our DFT code for the forces and phonopy 4.13 for the interpolation, with our own scripts for the force constants and sums", "known_error": "In our tests of r²SCAN, 11 of 136 crystals with a measured structure had an imaginary mode, and in 7 crystals whose lowest mode was at 20i to 73i cm⁻¹, VASP's lay within 9 cm⁻¹ of it."}, "notes": ["The electrons are smeared by 0.15 eV, which weakens any anomaly that comes from the Fermi surface.", "The k-points can move a metal's low modes far: in our tests a denser mesh raised one by half in one metal, and made a large imaginary one real in another.", "Wavevectors q are in the reciprocal axes of the conventional cell.", "The values leave out spin–orbit coupling.", "The remaining notes are on the crystal's structure and ground state.", "Without a U, r²SCAN can turn an insulating sulfide or selenide with moments into a metal, as r²SCAN did GaV₄S₈ in our tests, though most such metals had no gap in HSE06 either.", "r²SCAN can give a metal moments that are too large, or that the real one lacks, and can choose the wrong order."], "caution": "Some of these results are doubtful; see the notes after them.", "values": {"conductivity_W_per_m_K": null}, "structure": {"cell": {"a": 5.956, "b": 3.53, "c": 8.374, "beta": 106.57}, "sites": [["Cr", "2e", 0.2434, 0.25, 0.0065], ["Sb", "2e", 0.7789, 0.25, 0.4888], ["S", "2e", 0.6542, 0.25, 0.1542], ["S", "2e", 0.8519, 0.25, 0.8313]], "relaxed_in": "r²SCAN", "starting_structure": "a calculated one from the Alexandria database"}, "ground_state": {"method": "r²SCAN", "program": "our DFT code", "energy_above_hull_meV_per_atom": 43, "magnetic_order": "antiferromagnetic"}, "notes_on_the_results": {"notes": ["No conductivity was calculated, since the Boltzmann equation needs every phonon to be real.", "The imaginary modes weren't calculated again with more k-points, although too few can make one where the bands are steep.", "There are imaginary modes at 4 of the 8 wavevectors that were calculated. The lowest calculated mode is 33i cm⁻¹ at q = (1/2, 1/2, 1/2). It has 100% of its kinetic energy on Sb. Sb moves furthest. So in r²SCAN the crystal would distort at 0 K, but that functional can invent such a mode in a magnetic metal. In our test it gave a stable ferromagnet (hcp Co) a mode of about 250i cm⁻¹ in two codes, where PBEsol has a real one at 266 cm⁻¹.", "The remaining notes are on the crystal's structure and ground state.", "Against the structure on which the magnetic orders were first compared, the lowest one's relaxation strains the crystal by up to 2.5% and shifts atoms by up to 0.08 Å."]}, "run_times": {"this_property": ["Our DFT code, r²SCAN single point, 65 runs (spin-polarised): from 18 s (16 atoms, 288 k-points) to 5.3 min (32 atoms, 144 k-points) on 16 vCPUs, summing to 1.7 h.", "phonopy, phonon spectrum and thermal properties from given force constants (8 atoms): 1 s on 4 vCPUs (AMD EPYC).", "phonopy, phonon density of states from given force constants (8 atoms): 1 s on 4 vCPUs (AMD EPYC).", "Together these used 27 vCPU-hours."]}}